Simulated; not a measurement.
{"formula": "Ni3Sn4", "space_group": "C2/m", "property": "relaxed structure and ground state", "method": {"name": "BLYP", "program": "dft", "in_general": "The crystal is relaxed with density functional theory in a plane-wave PAW code, using BLYP, a GGA functional, with spin. DFT starts from a learned potential's guess (PET-MAD or PET-OMat) where that lies near the starting structure, and from the starting structure too where the guess goes far. A few collinear magnetic orders are tried wherever a moment survives, and the relaxation keeps the starting symmetry unless such an order lowers it. All this is at 0 K, for perfectly ordered crystals, without zero-point energy, spin–orbit coupling, a Hubbard U or long-range dispersion forces."}, "values": {"volume_Å3_per_atom": 19.71, "density_g_per_cm3": 7.83, "formation_energy_eV_per_atom": -0.047, "band_gap_eV": 0.0, "magnetic_order": "none"}, "structure": {"cell": {"a": 12.667, "b": 4.156, "c": 5.396, "beta": 103.73}, "sites": [["Ni", "2a", 0, 0, 0], ["Ni", "4i", 0.2177, 0, 0.3365], ["Sn", "4i", 0.1725, 0, 0.8163], ["Sn", "4i", 0.427, 0, 0.6881]], "relaxed_in": "BLYP", "starting_structure": "a measured one from the Crystallography Open Database", "before_relaxation": {"space_group": "C2/m", "cell": {"a": 12.214, "b": 4.06, "c": 5.219, "beta": 105}, "sites": [["Ni", "2a", 0, 0, 0], ["Ni", "4i", 0.2147, 0, 0.3369], ["Sn", "4i", 0.1718, 0, 0.8123], ["Sn", "4i", 0.4286, 0, 0.6864]]}}, "measured": ["Measured at an unlisted temperature: a = 12.214 Å, b = 4.060 Å, c = 5.219 Å and β = 105.00° (Jeitschko and Jaberg, Acta Crystallographica B 38, 598, 1982; COD 2106093). The relaxed volume is 10.4% larger. In the measured cell, the relaxed fractional coordinates put every atom within 0.04 Å of its measured place."], "notes_on_the_results": {"notes": ["Relaxed Ni₃Sn₄: space group C2/m, 7 atoms in the primitive cell, 19.71 Å³ per atom, 7.83 g/cm³", "Neighbours: Ni1 has 6 Sn (2 at 2.60 and 4 at 2.70 Å) and 2 Ni at 2.92 Å. Ni2 has 3 Ni (2 at 2.72 and 1 at 2.92 Å) and 7 Sn at 2.73 to 2.87 Å. Sn1 has 5 Ni (1 at 2.60, 3 at 2.73 and 1 at 2.78 Å) and 5 Sn (2 at 3.20, 2 at 3.42 and 1 at 3.45 Å). Sn2 has 5 Ni (2 at 2.70, 2 at 2.75 and 1 at 2.87 Å) and 5 Sn at 3.05 to 3.45 Å.", "Formation energy: −0.047 eV per atom, from ferromagnetic fcc Ni (space group Fm-3m) and grey Sn (space group Fd-3m).", "Magnetism: no moments. No lower state came from starting with parallel spins.", "Band gap (BLYP): none, so it is a metal. The density of states at the Fermi level, averaged over about 0.1 eV, is 0.49 per eV per atom."]}, "run_times": {"this_calculation": ["BLYP single point, 5 runs (7 atoms): from 8 s (80 k-points, spin-polarised) to 19 s (720 k-points) on 4 vCPUs (Intel Xeon), summing to 56 s.", "BLYP relaxation (7 atoms, 315 k-points, 7 steps): 7 s on 16 vCPUs (AMD EPYC).", "BLYP single point with band energies (7 atoms, 360 k-points, bands at 432 k-points): 8 s on 16 vCPUs (AMD EPYC).", "Together these used 7.7 vCPU-minutes."]}}